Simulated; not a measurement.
{"series": "an adatom's exchange into the top layer, as the strain changes (dopant: Bi; crystal: Si; face: (001)-2×1; cover: none)", "what_changes": "the strain", "about": "These values are gathered from the members' own records, and the series may have further members that aren't given here. A pair of members is compared in the methods that have both. The methods disagree on it if two put it in opposite orders, each by more than any stated margin, and it's otherwise too close to tell if one is within that margin. Signs are counted likewise. A percentage is null where the mean size is within the margin. Agreement between methods doesn't show that they're right.", "quantities": [{"quantity": "the barrier from the lowest earlier minimum on the surface to the saddle, in eV", "methods_and_checks": ["Plane-wave PAW DFT on slabs in the DFT code, with no zero-point terms. A learned potential proposed the structures, r²SCAN+rVV10 converged them, and any other method is a single point on those. This sort of step hasn't been checked against measurements. Where 17 of our saddles' energies from the gas were set against experiments, mostly for small molecules on silicon and metals, r²SCAN+rVV10 was off by 0.38 eV on average (70% of their mean size), and too low in 16. On the same structures the error was 0.30 eV (55%) in rev-vdW-DF2, 0.28 eV (51%) in RPBE. RPBE has no dispersion term, so can put a state that dispersion binds, as it does a large adsorbed molecule, far too high. The methods' agreement is therefore also counted without it."], "members": [{"member": "strained by −3.0% in its plane", "note": "Its own record lists a doubt. ", "r²SCAN+rVV10": 1.33, "HSE06-D3(BJ)": 1.09, "rev-vdW-DF2": 1.07, "RPBE": 1.32}, {"member": "strained by −1.5% in its plane", "note": "Its own record lists a doubt. ", "r²SCAN+rVV10": 1.38, "HSE06-D3(BJ)": 1.29, "rev-vdW-DF2": 1.15, "RPBE": 1.38}, {"member": "none", "note": "Its own record lists a doubt. ", "r²SCAN+rVV10": 1.34, "HSE06-D3(BJ)": 1.14, "rev-vdW-DF2": 1.08, "RPBE": 1.33}, {"member": "strained by +1.5% in its plane", "note": "No path was found."}, {"member": "strained by +3.0% in its plane", "note": "No path was found."}], "agreement": {"margin": 0.03, "all methods but RPBE": {"on_each_member's_sign": {"agree": 3, "disagree": 0}, "on_each_pair's_order": {"agree": 2, "disagree": 0, "too_close_to_tell": 1}}, "all methods": {"on_each_member's_sign": {"agree": 3, "disagree": 0}, "on_each_pair's_order": {"agree": 2, "disagree": 0, "too_close_to_tell": 1}}, "HSE06-D3(BJ) against r²SCAN+rVV10": {"on_each_member's_sign": {"agree": 3, "disagree": 0}, "on_each_pair's_order": {"agree": 2, "disagree": 0, "too_close_to_tell": 1}, "mean_difference": -0.177, "mean_absolute_difference_as_percent_of_the_mean_size": 13.1, "mean_absolute_difference_in_changes_between_members_as_percent_of_their_mean_size": 300.0}, "rev-vdW-DF2 against r²SCAN+rVV10": {"on_each_member's_sign": {"agree": 3, "disagree": 0}, "on_each_pair's_order": {"agree": 2, "disagree": 0, "too_close_to_tell": 1}, "mean_difference": -0.25, "mean_absolute_difference_as_percent_of_the_mean_size": 18.5, "mean_absolute_difference_in_changes_between_members_as_percent_of_their_mean_size": 60.0}, "RPBE against r²SCAN+rVV10": {"on_each_member's_sign": {"agree": 3, "disagree": 0}, "on_each_pair's_order": {"agree": 2, "disagree": 0, "too_close_to_tell": 1}, "mean_difference": -0.00667, "mean_absolute_difference_as_percent_of_the_mean_size": 0.5, "mean_absolute_difference_in_changes_between_members_as_percent_of_their_mean_size": 20.0}}}, {"quantity": "the largest rise on the whole way from the reactants to the products, any desorption included, in eV", "methods_and_checks": ["Plane-wave PAW DFT on slabs in the DFT code, with no zero-point terms. A learned potential proposed the structures, r²SCAN+rVV10 converged them, and any other method is a single point on those. This sort of step hasn't been checked against measurements. Where 17 of our saddles' energies from the gas were set against experiments, mostly for small molecules on silicon and metals, r²SCAN+rVV10 was off by 0.38 eV on average (70% of their mean size), and too low in 16. On the same structures the error was 0.30 eV (55%) in rev-vdW-DF2, 0.28 eV (51%) in RPBE. RPBE has no dispersion term, so can put a state that dispersion binds, as it does a large adsorbed molecule, far too high. The methods' agreement is therefore also counted without it."], "members": [{"member": "strained by −3.0% in its plane", "note": "Its own record lists a doubt. ", "r²SCAN+rVV10": 1.33, "HSE06-D3(BJ)": 1.09, "rev-vdW-DF2": 1.07, "RPBE": 1.32}, {"member": "strained by −1.5% in its plane", "note": "Its own record lists a doubt. ", "r²SCAN+rVV10": 1.38, "HSE06-D3(BJ)": 1.29, "rev-vdW-DF2": 1.15, "RPBE": 1.38}, {"member": "none", "note": "Its own record lists a doubt. ", "r²SCAN+rVV10": 1.34, "HSE06-D3(BJ)": 1.14, "rev-vdW-DF2": 1.08, "RPBE": 1.33}, {"member": "strained by +1.5% in its plane", "note": "No path was found."}, {"member": "strained by +3.0% in its plane", "note": "No path was found."}], "agreement": {"margin": 0.03, "all methods but RPBE": {"on_each_member's_sign": {"agree": 3, "disagree": 0}, "on_each_pair's_order": {"agree": 2, "disagree": 0, "too_close_to_tell": 1}}, "all methods": {"on_each_member's_sign": {"agree": 3, "disagree": 0}, "on_each_pair's_order": {"agree": 2, "disagree": 0, "too_close_to_tell": 1}}, "HSE06-D3(BJ) against r²SCAN+rVV10": {"on_each_member's_sign": {"agree": 3, "disagree": 0}, "on_each_pair's_order": {"agree": 2, "disagree": 0, "too_close_to_tell": 1}, "mean_difference": -0.177, "mean_absolute_difference_as_percent_of_the_mean_size": 13.1, "mean_absolute_difference_in_changes_between_members_as_percent_of_their_mean_size": 300.0}, "rev-vdW-DF2 against r²SCAN+rVV10": {"on_each_member's_sign": {"agree": 3, "disagree": 0}, "on_each_pair's_order": {"agree": 2, "disagree": 0, "too_close_to_tell": 1}, "mean_difference": -0.25, "mean_absolute_difference_as_percent_of_the_mean_size": 18.5, "mean_absolute_difference_in_changes_between_members_as_percent_of_their_mean_size": 60.0}, "RPBE against r²SCAN+rVV10": {"on_each_member's_sign": {"agree": 3, "disagree": 0}, "on_each_pair's_order": {"agree": 2, "disagree": 0, "too_close_to_tell": 1}, "mean_difference": -0.00667, "mean_absolute_difference_as_percent_of_the_mean_size": 0.5, "mean_absolute_difference_in_changes_between_members_as_percent_of_their_mean_size": 20.0}}}, {"quantity": "the reaction energy, in eV", "methods_and_checks": ["Plane-wave PAW DFT on slabs in the DFT code, with no zero-point terms. A learned potential proposed the structures, r²SCAN+rVV10 converged them, and any other method is a single point on those. This sort of step hasn't been checked against measurements. Where 17 of our saddles' energies from the gas were set against experiments, mostly for small molecules on silicon and metals, r²SCAN+rVV10 was off by 0.38 eV on average (70% of their mean size), and too low in 16. On the same structures the error was 0.30 eV (55%) in rev-vdW-DF2, 0.28 eV (51%) in RPBE. RPBE has no dispersion term, so can put a state that dispersion binds, as it does a large adsorbed molecule, far too high. The methods' agreement is therefore also counted without it."], "members": [{"member": "strained by −3.0% in its plane", "note": "Its own record lists a doubt. ", "r²SCAN+rVV10": -0.13, "HSE06-D3(BJ)": -0.22, "rev-vdW-DF2": -0.13, "RPBE": 0.09}, {"member": "strained by −1.5% in its plane", "note": "Its own record lists a doubt. ", "r²SCAN+rVV10": -0.13, "HSE06-D3(BJ)": -0.19, "rev-vdW-DF2": -0.13, "RPBE": 0.08}, {"member": "none", "note": "Its own record lists a doubt. ", "r²SCAN+rVV10": -0.12, "HSE06-D3(BJ)": -0.17, "rev-vdW-DF2": -0.13, "RPBE": 0.08}, {"member": "strained by +1.5% in its plane", "note": "Its own record lists a doubt. In one of its states a bare dimer is flat, and the methods disagree on what that costs. ", "r²SCAN+rVV10": -0.11, "HSE06-D3(BJ)": -0.1, "rev-vdW-DF2": 0.0, "RPBE": 0.21}, {"member": "strained by +3.0% in its plane", "note": "Its own record lists a doubt. In one of its states a bare dimer is flat, and the methods disagree on what that costs. The program warned of one of its states in RPBE.", "r²SCAN+rVV10": -0.21, "HSE06-D3(BJ)": -0.17, "rev-vdW-DF2": -0.12, "RPBE": 0.02}], "agreement": {"margin": 0.03, "all methods but RPBE": {"on_each_member's_sign": {"agree": 4, "disagree": 0, "too_close_to_tell": 1}, "on_each_pair's_order": {"agree": 1, "disagree": 1, "too_close_to_tell": 8}}, "all methods": {"on_each_member's_sign": {"agree": 0, "disagree": 4, "too_close_to_tell": 1}, "on_each_pair's_order": {"agree": 1, "disagree": 1, "too_close_to_tell": 8}}, "HSE06-D3(BJ) against r²SCAN+rVV10": {"on_each_member's_sign": {"agree": 5, "disagree": 0}, "on_each_pair's_order": {"agree": 1, "disagree": 1, "too_close_to_tell": 8}, "mean_difference": -0.03, "mean_absolute_difference_as_percent_of_the_mean_size": 35.7, "mean_absolute_difference_in_changes_between_members_as_percent_of_their_mean_size": 157.1}, "rev-vdW-DF2 against r²SCAN+rVV10": {"on_each_member's_sign": {"agree": 4, "disagree": 0, "too_close_to_tell": 1}, "on_each_pair's_order": {"agree": 1, "disagree": 0, "too_close_to_tell": 9}, "mean_difference": 0.038, "mean_absolute_difference_as_percent_of_the_mean_size": 30.0, "mean_absolute_difference_in_changes_between_members_as_percent_of_their_mean_size": 157.1}, "RPBE against r²SCAN+rVV10": {"on_each_member's_sign": {"agree": 0, "disagree": 4, "too_close_to_tell": 1}, "on_each_pair's_order": {"agree": 4, "disagree": 0, "too_close_to_tell": 6}, "mean_difference": 0.236, "mean_absolute_difference_as_percent_of_the_mean_size": 168.6, "mean_absolute_difference_in_changes_between_members_as_percent_of_their_mean_size": 123.8}}}]}